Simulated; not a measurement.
{"formula": "Sr2Zn3InGe4", "space_group": "P-4m2", "property": "relaxed structure and formation energy", "method": {"name": "r²SCAN", "program": "dft", "known_error": "On alloys and other crystals with few anions or none in our tests, it missed measured formation enthalpies by 0.05 eV per atom and volumes by 1.5% on average. Its competing phases and elements may have used any of our builds. Put on one zero, their energies agreed within 0.13 meV per atom in nine of ten, but about one magnetic run in fifty ended in another state."}, "notes": ["A learned potential took the relaxation's first steps, and DFT finished it. No distortion of lower symmetry was looked for, except any that an order of spins or orbitals brings, so the crystal may be unstable against one.", "The hull is built from a list of measured and predicted phases of these elements, in the same method. Most of those were relaxed by a learned potential and then loosely by DFT, which in a few left the potential's cell as it was.", "The states at the Fermi level are averaged over about 0.1 eV.", "A label such as Zn1 counts that element's sites, in the structure's order.", "Our list of phases has no other structure of this formula, so none was compared."], "values": {"formation_energy_eV_per_atom": -0.384, "energy_above_hull_meV_per_atom": 36, "cohesive_energy_eV_per_atom": 2.98, "band_gap_eV": 0.0, "states_at_fermi_level_per_eV_per_atom": 0.17, "unenhanced_sommerfeld_coefficient_mJ_per_K2_per_mol_of_atoms": 0.41, "density_g_per_cm3": 5.98, "volume_Å3_per_atom": 21.57, "magnetic_order": "none", "dimensions_of_bonding": 3, "is_polar": false, "nearest_neighbours_Å": {"Zn–Ge": 2.49, "In–Ge": 2.73, "Sr–Ge": 3.37}, "neighbours": {"Sr": "8 Ge (4 at 3.37 and 4 at 3.43 Å), 6 Zn (4 at 3.40 and 2 at 3.61 Å) and 2 In at 3.61 Å", "Zn1": "4 Ge at 2.73 Å, 4 In at 3.18 Å and 4 Sr at 3.61 Å", "Zn2": "5 Ge (1 at 2.49 and 4 at 2.60 Å) and 4 Sr at 3.40 Å", "In": "4 Ge at 2.73 Å, 4 Zn at 3.18 Å and 4 Sr at 3.61 Å", "Ge1 and Ge2": "4 Zn at 2.60 Å, 4 Ge at 3.18 Å and 4 Sr at 3.37 Å", "Ge3": "3 Zn (1 at 2.49 and 2 at 2.73 Å), 2 In at 2.73 Å and 4 Sr at 3.43 Å"}, "lowest_mixture_of_other_formulas": [{"formula": "SrZn2Ge2", "space_group": "P4/nmm", "share_of_atoms": 0.75, "formation_energy_eV_per_atom": -0.422, "structure_is_by_analogy": true}, {"formula": "SrIn2Ge2", "space_group": "P-3m1", "share_of_atoms": 0.25, "formation_energy_eV_per_atom": -0.412, "structure_is_by_analogy": true}], "energy_above_that_mixture_meV_per_atom": 36}, "structure": {"cell": {"a": 4.498, "c": 10.661}, "sites": [["Sr", "2g", 0, 0.5, 0.2646], ["Zn", "1a", 0, 0, 0], ["Zn", "2g", 0, 0.5, 0.6217], ["In", "1b", 0.5, 0.5, 0], ["Ge", "1c", 0.5, 0.5, 0.5], ["Ge", "1d", 0, 0, 0.5], ["Ge", "2g", 0, 0.5, 0.8554]], "relaxed_in": "r²SCAN", "before_relaxation": {"source": "a calculated one from the Alexandria database", "space_group": "P-4m2", "cell": {"a": 4.535, "c": 10.811}, "sites": [["Sr", "2g", 0, 0.5, 0.262], ["Zn", "1a", 0, 0, 0], ["Zn", "2g", 0, 0.5, 0.6237], ["In", "1b", 0.5, 0.5, 0], ["Ge", "1c", 0.5, 0.5, 0.5], ["Ge", "1d", 0, 0, 0.5], ["Ge", "2g", 0, 0.5, 0.8557]]}}, "notes_on_the_results": {"notes": ["The formation energy is relative to fcc Sr (ferromagnetic in r²SCAN, unlike the real metal; the moments lower that metal by about 8 meV per Sr atom), hcp Zn, tetragonal In and diamond Ge.", "No lower state came from starting with parallel spins."]}, "run_times": {"relaxation_and_ground_state": ["The learned potential PET-MAD, first guess at the structure, which DFT may not use (10 atoms): 16 s on 4 vCPUs (AMD EPYC).", "r²SCAN single point, 5 runs (10 atoms): from 8 s (144 k-points, light settings) to 27 s (384 k-points) on 4 vCPUs (AMD EPYC), summing to 88 s.", "r²SCAN relaxation (10 atoms, 196 k-points, 4 steps): 11 s on 16 vCPUs (AMD EPYC).", "r²SCAN single point with band energies (10 atoms, 196 k-points, bands at 121 k-points): 19 s on 16 vCPUs (AMD EPYC).", "Together these used 15 vCPU-minutes."]}}